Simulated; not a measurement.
{"formula": "Ta3VIr4", "space_group": "P2/m", "property": "relaxed structure and formation energy", "method": {"name": "r²SCAN", "program": "dft", "known_error": "On alloys and other crystals with few anions or none in our tests, it missed measured formation enthalpies by 0.05 eV per atom and volumes by 1.5% on average. Its competing phases and elements may have used any of our builds. Put on one zero, their energies agreed within 0.13 meV per atom in nine of ten, but about one magnetic run in fifty ended in another state."}, "notes": ["A learned potential took the relaxation's first steps, and DFT finished it. No distortion of lower symmetry was looked for, except any that an order of spins or orbitals brings, so the crystal may be unstable against one.", "The values with spin–orbit coupling rest on a further run, with no atom moved. All the others leave it out.", "The hull is built from a list of measured and predicted phases of these elements, in the same method. Most of those were relaxed by a learned potential and then loosely by DFT, which in a few left the potential's cell as it was.", "In our tests the cohesive energies of 22 transition metals missed by 0.4 eV per atom on average, and a compound carries its elements' errors in proportion.", "The states at the Fermi level are averaged over about 0.1 eV.", "A label such as Ta1 counts that element's sites, in the structure's order.", "The formation energy is relative to bcc Ta, bcc V and fcc Ir.", "Our list of phases has no other structure of this formula, so none was compared."], "structure": {"cell": {"a": 4.752, "b": 2.85, "c": 9.3, "beta": 102.78}, "sites": [["Ta", "1a", 0, 0, 0], ["Ta", "2m", 0.2736, 0, 0.7393], ["V", "1g", 0.5, 0, 0.5], ["Ir", "1e", 0.5, 0.5, 0], ["Ir", "1f", 0, 0.5, 0.5], ["Ir", "2n", 0.2355, 0.5, 0.2527]], "relaxed_in": "r²SCAN", "before_relaxation": {"source": "a calculated one from the Alexandria database", "space_group": "P2/m", "cell": {"a": 4.788, "b": 2.862, "c": 9.367, "beta": 102.78}, "sites": [["Ta", "1a", 0, 0, 0], ["Ta", "2m", 0.2703, 0, 0.7406], ["V", "1g", 0.5, 0, 0.5], ["Ir", "1e", 0.5, 0.5, 0], ["Ir", "1f", 0, 0.5, 0.5], ["Ir", "2n", 0.2392, 0.5, 0.254]]}}, "values": {"formation_energy_eV_per_atom": -0.619, "energy_above_hull_meV_per_atom": 36, "cohesive_energy_eV_per_atom": 7.75, "band_gap_eV": 0.0, "states_at_fermi_level_per_eV_per_atom": 0.62, "unenhanced_sommerfeld_coefficient_mJ_per_K2_per_mol_of_atoms": 1.45, "density_g_per_cm3": 18.42, "volume_Å3_per_atom": 15.36, "magnetic_order": "none", "list_of_orders": [{"order": "spins opposed in all of the V–V pairs at 4.75 Å and all at 9.30 Å (0.4 μB on V)", "energy_meV_per_magnetic_atom": -3.0}, {"order": "spins opposed in all of the V–V pairs at 4.75 Å and none at 9.30 Å (0.4 μB on V)", "energy_meV_per_magnetic_atom": -1.8}, {"order": "no moments", "energy_meV_per_magnetic_atom": 0}], "formation_energy_with_spin_orbit_eV_per_atom": -0.623, "band_gap_with_spin_orbit_eV": 0.0, "states_at_fermi_level_with_spin_orbit_per_eV_per_atom": 0.63, "dimensions_of_bonding": 3, "is_polar": false, "nearest_neighbours_Å": {"Ta–V": 2.68, "Ta–Ir": 2.72}, "neighbours": {"Ta1": "8 Ir (4 at 2.76 and 4 at 2.77 Å) and 4 Ta (2 at 2.85 and 2 at 2.99 Å) [cuboctahedron]", "Ta2": "1 V at 2.68 Å, 8 Ir (4 at 2.72, 2 at 2.81 and 2 at 2.82 Å) and 3 Ta (2 at 2.85 and 1 at 2.99 Å) [cuboctahedron]", "V": "2 Ta at 2.68 Å, 8 Ir (4 at 2.76 and 4 at 2.77 Å) and 2 V at 2.85 Å [cuboctahedron]", "Ir1": "8 Ta (4 at 2.77 and 4 at 2.81 Å) and 4 Ir (2 at 2.85 and 2 at 2.90 Å) [cuboctahedron]", "Ir2": "4 Ta at 2.72 Å, 4 V at 2.77 Å and 4 Ir (2 at 2.77 and 2 at 2.85 Å) [cuboctahedron]", "Ir3": "6 Ta (2 at 2.72, 2 at 2.76 and 2 at 2.82 Å), 2 V at 2.76 Å and 4 Ir (1 at 2.77, 2 at 2.85 and 1 at 2.90 Å) [cuboctahedron]"}, "lowest_mixture_of_other_formulas": [{"formula": "TaIr", "space_group": "Cmcm", "share_of_atoms": 0.583, "formation_energy_eV_per_atom": -0.652, "structure_is_by_analogy": true}, {"formula": "TaIr2", "space_group": "I4_1/amd", "share_of_atoms": 0.25, "formation_energy_eV_per_atom": -0.723, "structure_is_from": "our own calculations"}, {"formula": "V3Ir", "space_group": "Pm-3n", "share_of_atoms": 0.167, "formation_energy_eV_per_atom": -0.563, "structure_is_from": "the Materials Project"}], "energy_above_that_mixture_meV_per_atom": 36}, "notes_on_the_results": {"notes": ["The TaIr in the mixture lies 11 meV per atom below a measured form, which is in space group Pmma (COD 1523600).", "This is the lowest state found from 11 collinear starts. The list's distances and energies, per V, are from rougher runs with fewer k-points, on the structure relaxed from parallel spins. With the two compared states relaxed and with the full k-points, the lowest of them loses its moments."]}, "run_times": {"relaxation_and_ground_state": ["The learned potential PET-OMat, first guess at the structure, which DFT may not use (8 atoms): 7 s on 4 vCPUs (Intel Xeon).", "r²SCAN single point, 11 runs (8 atoms): from 8 s (280 k-points, light settings) to 34 s (252 k-points, spin-polarised, light settings) on 4 vCPUs (AMD EPYC), summing to 2.9 min.", "r²SCAN single point, 12 runs: from 12 s (8 atoms, 792 k-points) to 96 s (32 atoms, 80 k-points, spin-polarised, light settings) on 16 vCPUs (AMD EPYC), summing to 6.8 min.", "r²SCAN relaxation, 7 runs: from 17 s (8 atoms, 792 k-points, 5 steps) to 53 s (16 atoms, 160 k-points, spin-polarised, 5 steps) on 16 vCPUs (AMD EPYC), summing to 4.1 min.", "r²SCAN single point with band energies (8 atoms, 336 k-points, bands at 505 k-points): 10 s on 16 vCPUs (AMD EPYC).", "r²SCAN single point with density of states (8 atoms, 144 k-points, 1,152-point k-mesh for the density of states): 11 s on 16 vCPUs (AMD EPYC).", "r²SCAN+SOC single point with density of states (8 atoms, 144 k-points, 1,152-point k-mesh for the density of states): 33 s on 16 vCPUs (AMD EPYC).", "Together these used 3.3 vCPU-hours."]}}